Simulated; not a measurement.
{"formula": "Yb2CdSe4", "space_group": "Fd-3m", "property": "magnetic moments under pressure", "method": {"name": "r²SCAN+rVV10, from cells of slightly less and more volume with the shape and atoms relaxed, at 0 K", "program": "dft", "known_error": "In our tests of r²SCAN on three strongly magnetic metals, the net moment's fall with pressure was within 12% of the measured one in two of them, but three times too small in YFe₂, and in 29 crystals whose d ln m/d ln V was 1 or more, another meta-GGA found no magnetic order in half, and typically differed by a factor of two in the rest."}, "notes": ["The values leave out spin–orbit coupling.", "The remaining notes are on the crystal's structure and ground state.", "r²SCAN binds trivalent Yb too weakly, by about 0.6 eV for each Yb atom beyond its usual error, and divalent YbCl₂ by 0.4, in our tests against measurement. It also puts Yb's filled 4f levels too high, which narrows the gap of a compound of divalent Yb or closes it.", "r²SCAN+rVV10 can give a metal moments that are too large, or that the real one lacks, and can choose the wrong order."], "caution": "Some of these results are doubtful; see the notes after them.", "structure": {"origin_choice": 2, "cell": {"a": 11.569}, "sites": [["Yb", "16c", 0, 0, 0], ["Cd", "8b", 0.375, 0.375, 0.375], ["Se", "32e", 0.2433, 0.2433, 0.2433]], "relaxed_in": "r²SCAN+rVV10", "starting_structure": "a measured one from the Crystallography Open Database"}, "values": {"log_moment_slope_with_log_volume": -0.25, "hydrostatic_bulk_modulus_GPa": 57.6}, "ground_state": {"method": "r²SCAN+rVV10", "program": "dft", "energy_above_hull_meV_per_atom": 66, "magnetic_order": "antiferromagnetic", "kind_of_order_is_decided_in_this_method": false}, "notes_on_the_results": {"notes": ["With 2% less and more volume (steps of 0.02 in ln V), and the shape and atoms relaxed, in the same magnetic order, the pressure changes by +1.20 and −1.10 GPa, which is a bulk modulus of 57.6 GPa.", "The integral of the spin density's size, which is 0.21 μB per atom, changes by +0.47% when squeezed and by −0.52% when stretched, so d ln m/d ln V is −0.25.", "Its elastic constants didn't settle whether the structure is mechanically stable, and these results are for it with its symmetry kept.", "The remaining notes are on the crystal's structure and ground state.", "The magnetic order is undecided, since the lowest states are too close to rank with confidence.", "In its magnetic order, a distortion shifts atoms by up to 0.01 Å, which is averaged out in the structure that is given.", "With an open 4f shell on Yb, the crystal may really have a gap: in our tests r²SCAN left none in NaYbS₂, to which HSE06 gave 2.2 eV.", "Spin–orbit coupling takes the ground state's density of states at the Fermi level from 0.52 to 0.86 per eV per atom. So large a change may come from a sharp peak, and is then unreliable."]}, "run_times": {"this_property": ["r²SCAN+rVV10 relaxation in a fixed cell, 5 runs (28 atoms, 108 k-points, spin-polarised): from 4.8 min (1 step) to 19 min (3 steps) on 16 vCPUs, summing to 53 min."]}}